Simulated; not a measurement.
{"film": "amorphous Ga–Zn oxide (Ga:Zn = 5:1)", "defect": "one Cl in place of an O", "series": "Cl atoms in place of O in amorphous Ga–Zn oxide (Ga:Zn = 5:1), from site to site", "method": "Plane-wave PAW DFT in our DFT code, at the one k-point (¼, ¼, ¼) and at the film's own fixed lattice. r²SCAN found the structures, with the middle of a smooth cutoff at 330 eV in the searches and then at 540 eV. HSE06, DD-PBE0 and HISS are single points at those structures, at 510 eV. DD-PBE0 has 1/ε∞ = 0.309 of exact exchange, by the film's calculated ε∞, and HISS is a double range-separated hybrid. An even number of electrons was relaxed without spin, and then tested for a lower magnetic state in r²SCAN, but not in the hybrids. \"HSE06, relaxed\" is no single point, but has each structure converged again in HSE06. At each charge DFT relaxed starting structures about the site. Where a first round of those gave a form of the wanted sort, with an even number of electrons, a learned potential proposed more. The lowest form of that sort was taken, which needn't be the lowest in the cell. Where hops were searched, it then settled, step by step, into any lower minimum that it reaches with its charge kept, either over less than 0.2 eV or, if that minimum is no hop away, by a way no higher than its lowest hop. The film wasn't annealed about it. At +1 it's the ion Cl⁻ at the chosen O's site, or within 2.5 Å of it. At −1, r²SCAN searched for a form that traps two further electrons on metals, of which one lies within 4.2 Å of that site or of the ion. Where there is none, or the level (+1/−1) lies over the conduction edge, it's a shallow donor as far as this search shows, and any such trap is at most metastable. Its starts had the ion at or beside its site, so that form and level are for an ion that has had no time to diffuse away. Parting into a neutral vacancy and a distant ion is often lower, and is estimated apart, where both were calculated. That adds the vacancy's formation energy to that of the added ion that is its cell's lowest in r²SCAN, with no interaction or barrier. Charge 0 wasn't searched, since all three traps of one electron that we tested gave it to the band in a larger cell. A formation energy has the Fermi level at the same method's conduction edge, counts Cl from ½Cl₂ and O from ½O₂ at rest, and has Kumagai and Oba's correction for a charge's images. A level (q/q′) is the Fermi level at which those charges' lowest forms tie. Unless they say otherwise, levels are counted from the same method's conduction edge in the perfect cell, with its atoms at rest, so a positive one is in the band. The valence edge is that cell's highest filled level, and a level under it means that the holes would rather be in the band. Two charges' forms may lie at different places, and what is calculated from both then includes the energy of that move. The edges are from a 2×2×2 mesh through Γ. Electrons that spread over more than a quarter of the atoms are the band's, and give no value. Atoms' charges and spins, lengths and harmonic wavenumbers are r²SCAN's, the last with all but the defect's own atoms held. A free energy adds the ideal gases, those atoms' modes and an O₂'s spin states, less the chosen O's three modes for each O of the film that those atoms include or replace, and no other change in the film's vibrations or edges. To see whether the glass itself had relaxed, each of r²SCAN's forms was undone and relaxed, which can miss a gain. A form one hop away wasn't, and may include one. It's the end of a hop that was recorded, and others may end lower. In, Ga and Zn count as bonded to O, F or N within 2.65, 2.35 and 2.5 Å, and to Cl within 0.35 more. Two anions are bonded within 2.1 Å, or 2.3 with Cl. A metal's count of O leaves out an added O₂. Its bond to O is broken or made if it passes that length by 0.15 Å on both sides. Coordinates are in Å from the middle of the defect's anions, or from the O that has most of a lone hole, as are a form's distances to the chosen site and to other forms. The film's change leaves out any atom that is added or taken out, with its bonds.", "film's_making": "The film is modelled by 8 cubic, periodic and stoichiometric cells of 174 atoms, with no surface and no hydrogen of their own. A learned potential cooled each from a melt, at 10 K/ps from 1,900 to 700 K, at no pressure. r²SCAN relaxed the cells to zero pressure, though a cube keeps a shear stress of about 1 GPa, and aged them: it put a vacancy (neutral, and +2) or a proton at each O, or a hydride beside each metal atom, relaxed, undid that and relaxed again, and kept any form that was over 0.04 eV lower with no O–O or metal–metal bond. A wider search can still find lower ones. A sputtered or ALD film isn't made so, and its structure may differ.", "known_errors": "At 30 sites of ten such defects in three compositions, r²SCAN's search was repeated with up to twice the starts and other random shakes. Of their 55 forms, 51 kept their energy within 0.05 eV. The other four differed by 0.3 to 0.5 eV (20 to 35% of r²SCAN's mean gap), two each way, so a search can miss a lower form. The two that fell were among the five traps beside F or Cl, so the level (+1/−1) may well be too high, there by 0.15 eV. In cells four times as large, relaxed again in r²SCAN at the lower cutoff and with no new search, 55 formation energies moved by 0.13 eV, and 39 levels by 0.12 (root mean squares; both about 9% of that gap). Those of charged added O, of two holes and of two trapped electrons moved by up to 0.5. At the same structures, 16 r²SCAN levels differed in VASP by 0.04 eV, and 47 formation energies by 0.08 (root mean squares; 3 and 6% of that gap). At 15 sites this defect's formation energy at +1 was higher there, by 0.13 eV (9%) on average, for a reason that we haven't traced. From each method's conduction edge, 27 two-electron levels of added O, and of N, F or Cl in an O's place, lay on average 0.60 eV higher in r²SCAN than in the RPA with G₀W₀'s edge, and 0.42 higher in HSE06 (20 and 14% of G₀W₀'s gap). DD-PBE0's and HISS's differed from the RPA's by 2 and 4% of it (root mean squares).", "lab_check": "No energy or level of this defect in an amorphous film was compared with a measurement, so those and their trends with composition are unchecked. In crystals, the enthalpies of making ZnCl₂, GaCl₃ and InCl₃ from their metals' oxides and Cl₂, with O₂ given off, were compared with measured ones, at 298 K and with r²SCAN's harmonic modes. HSE06's were 0.06 eV off for each Cl (a root mean square; 25% of these small enthalpies), within our bar of 0.2 eV, r²SCAN's 28%, DD-PBE0's 24% and HISS's 9%. HSE06's changes between metals were off by 12% of the measured changes, within our bar of 50%. None has dispersion, which would lower these open crystals, so errors may cancel there. HSE06's gap of amorphous InGaZnO₄ is 21% under measured ones, and DD-PBE0's and HISS's are 8 to 9% over.", "cell": {"atoms": "Ga60 Zn12 O102", "side_Å": 12.78, "film's_density_g/cm³": 5.2}, "site": "cell 4, site 169 (Ga3), an O that was chosen at random, apart from its cell's others, though its defect then led to a lower form of the cell", "that_O_in_the_perfect_film": {"its_metals_(and_how_many_O_each_has)": "Ga at 1.86 Å (4 O), Ga at 1.86 Å (4 O), Ga at 1.95 Å (5 O)", "Bader_charge_e": -1.31, "electron's_potential_energy_over_the_mean_at_O_eV": -0.14, "atoms_within_3.5_Å_of_it_xyz": "O 0.00 0.00 0.00; Ga 1.46 1.07 0.43; Ga -1.60 0.86 0.38; Ga -0.60 -1.76 0.60; O -2.28 -0.85 0.65; O 2.79 0.12 -0.32; O -0.30 -1.24 2.58; O -1.31 1.66 2.04; O 1.40 1.26 2.26; O 1.44 2.52 -0.75; Ga -0.08 0.52 3.08; O -1.00 -2.74 -1.17; O -2.58 1.82 -0.78; O 0.31 -3.37 0.80"}, "cell's_gap_eV": {"r²SCAN": 2.32, "HSE06": 3.49, "DD-PBE0": 4.8, "HISS": 4.53, "HSE06, relaxed": 3.5}, "calculated_static_permittivity_in_the_correction": 11.0, "charges": [{"charge": "+1", "starting_structures": "26", "it_is": "a chloride ion", "its_anions": [{"atom": "Cl", "its_metals_(and_how_many_O_each_has)": "Ga at 2.28 Å (4 O), Ga at 2.53 Å (4 O)", "Bader_charge_e": -0.62}], "from_the_chosen_site_Å": 0.49, "film's_change": {"furthest_move": "Zn by 1.32 Å", "move_over_0.5_Å": "2 Zn, 3 Ga and 3 O", "bonds_broken": "1 Ga–O and 3 Zn–O", "bonds_made": "9 Ga–O and 1 Zn–O"}, "atoms_within_3.5_Å_xyz": "Cl 0.00 0.00 0.00; Ga -0.62 -2.00 0.91; Ga -2.15 0.74 1.11; O -2.31 -1.11 1.06; O 2.79 -0.08 -0.02; O 1.78 2.28 -0.98; Ga 2.55 0.86 1.51; O -0.22 -1.40 2.77; O -2.73 1.52 -0.41; O -1.29 1.47 2.57; Ga 2.70 0.67 -1.66; O -1.07 -3.02 -0.77; O 1.35 0.76 -2.94; O 1.41 1.39 2.83; Ga 0.06 0.31 3.48", "its_own_atoms'_wavenumbers_cm⁻¹": [312, 192, 122], "formation_energy_eV": {"r²SCAN": 1.81, "HSE06": 2.14, "DD-PBE0": 2.61, "HISS": 2.54, "HSE06, relaxed": 2.16}, "of_which_the_images'_correction_in_r²SCAN_eV": 0.07, "to_add_for_a_free_energy_eV": {"against": "1 bar of Cl₂ and 0.2 bar of O₂"}}, {"charge": "−1", "starting_structures": "45, of which 16 shared their charge with a band, or had no bond to hold it", "it_is": "a chloride ion, with two electrons trapped near it", "its_anions": [{"atom": "Cl", "its_metals_(and_how_many_O_each_has)": "Ga at 2.34 Å (4 O)", "Bader_charge_e": -0.68}], "trapped_electrons": {"of_the_highest_filled_level": "Ga with 3 O has 22% (and gains 0.67 e), Ga with 3 O has 17% (and gains 0.54 e)", "closest_of_those_metals": "Ga–Ga at 2.41 Å, against 3.06 in the perfect film"}, "from_the_chosen_site_Å": 1.88, "film's_change": {"furthest_move": "O by 0.84 Å", "move_over_0.5_Å": "1 O", "bonds_made": "2 Ga–O"}, "atoms_within_3.5_Å_xyz": "Cl 0.00 0.00 0.00; Ga -1.13 -0.76 1.90; O -1.94 -2.00 0.48; O 2.35 1.49 1.17; Ga -2.48 -1.34 -1.14; Ga 0.81 2.41 1.71; O -0.05 -2.26 2.17; O -2.48 0.56 1.92; O 0.84 -0.45 -3.06; Ga -1.59 2.27 1.70; Ga 2.54 2.04 -0.57; O 1.25 2.54 -1.81; Ga -0.56 -3.29 0.53; O -3.25 0.30 -1.18; O 3.25 -1.17 0.49", "its_own_atoms'_wavenumbers_cm⁻¹": [262, 159, 114], "trapped_electrons'_Kohn–Sham_level_from_the_conduction_edge_eV": {"r²SCAN": -1.43, "HSE06": -2.21, "DD-PBE0": -3.38, "HISS": -2.92, "HSE06, relaxed": -2.18}, "formation_energy_eV": {"r²SCAN": 2.04, "HSE06": 2.0, "DD-PBE0": 1.56, "HISS": 2.05, "HSE06, relaxed": 1.96}, "of_which_the_images'_correction_in_r²SCAN_eV": 0.13, "to_add_for_a_free_energy_eV": {"against": "1 bar of Cl₂ and 0.2 bar of O₂", "100 °C": -0.08}}], "between_the_charges'_forms_in_r²SCAN_Å": {"+1 and −1": 1.9}, "levels_from_the_conduction_edge_eV": {"(+1/−1)": {"r²SCAN": 0.12, "HSE06": -0.07, "DD-PBE0": -0.52, "HISS": -0.25, "HSE06, relaxed": -0.1}}, "stablest_of_these_charges_at_the_conduction_edge,_before_any_hop": {"r²SCAN": "+1", "HSE06": "−1", "DD-PBE0": "−1", "HISS": "−1", "HSE06, relaxed": "−1"}, "those_methods_agree_on_it": false, "notes": ["Adding this defect and undoing it lowered the cell by 0.53 eV in r²SCAN, so the search began again from the lower cell, in which the chosen O may have moved, and all values are counted from that.", "At charge +1, this is the form into which it settled while its hops were searched, 0.07 eV under the first search's lowest in r²SCAN. ", "At charge −1 the ion lies 1.9 Å from its site, so that form may be better seen as an added ion near a neutral vacancy.", "At charge +1, the film doesn't go back once the defect is undone, but in r²SCAN stays 0.19 eV over where it began.", "In r²SCAN it's a shallow donor here, unless the ion can leave its site behind, and this form at −1 is at most metastable."], "note_on_the_runs": "A run of rough relaxations has up to four, with the time of all and the steps of the longest.", "run_times": ["rough r²SCAN relaxations of a search, in our DFT code, 82 runs (174 atoms): 83 to 2,606 s each on 4 vCPUs (AMD EPYC, AMD EPYC 9755, Intel Xeon).", "relaxations with a learned potential, and not DFT, 2 runs (174 atoms): 6 to 7 s each on one shared H100.", "r²SCAN relaxation and single point, in our DFT code, 6 runs (174 atoms): 169 to 571 s each on 8 vCPUs (AMD EPYC, Intel Xeon).", "single points in HSE06, DD-PBE0, HISS, with the search for lower states, in our DFT code, 4 runs (174 atoms): 40 to 82 s each on one H100.", "HSE06 relaxation and single point, in our DFT code, 4 runs (174 atoms): 22 to 45 s each on one H100.", "r²SCAN force constants by finite differences, in our DFT code, 4 runs (174 atoms): 187 to 629 s each on 8 vCPUs (AMD EPYC, Intel Xeon).", "the molecule Cl₂ in each method, with its modes, in our DFT code (2 atoms): 144 s on 8 vCPUs (AMD EPYC).", "the molecule O₂ in each method, in our DFT code (2 atoms): 44 s on one H200.", "rough r²SCAN relaxations of a search, in our DFT code (174 atoms): 8 s on one H200.", "single points in r²SCAN, HSE06, DD-PBE0, HISS, with the search for lower states, in our DFT code (174 atoms): 120 s on one H100.", "single points in HSE06, with the search for lower states, in our DFT code (174 atoms): 38 s on one H100.", "r²SCAN relaxation and single point, in our DFT code (174 atoms): 11 s on one H200."]}